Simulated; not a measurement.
{"formula": "SrAg3Ga9", "space_group": "C2/m", "property": "electric field gradients and quadrupole couplings", "method": {"name": "r²SCAN", "program": "dft", "known_error": "In our tests on 74 crystals, 83 quadrupole couplings of various elements lay typically 10% from the measured ones, and within 25% four times in five, though small ones can be far off."}, "notes": ["The gradients are for atoms at rest. Vzz is the tensor's principal value of largest size. A coupling is the size of eQVzz/h, for the isotope's tabulated quadrupole moment Q (Stone, IAEA, INDC(NDS)-0833, 2021). A site's number counts its element's sites in the structure's order."], "caution": "Some of these results are doubtful; see the notes after them.", "values": {"sites": {"Sr": {"Vzz_1e21_V_per_m2": 1.13, "asymmetry": 0.57, "isotope": "87Sr", "quadrupole_coupling_size_MHz": 8.33, "highest_NQR_line_MHz": 1.35}, "Ag1": {"Vzz_1e21_V_per_m2": -2.15, "asymmetry": 0.72}, "Ag2": {"Vzz_1e21_V_per_m2": -0.94, "asymmetry": 0.82}, "Ga1": {"Vzz_1e21_V_per_m2": -2.49, "asymmetry": 0.34, "Vzz_axis": "at 52° to its shortest bond (to Ga)", "isotope": "69Ga", "quadrupole_coupling_size_MHz": 10.3, "highest_NQR_line_MHz": 5.24}, "Ga2": {"Vzz_1e21_V_per_m2": 3.02, "asymmetry": 0.75, "Vzz_axis": "at 85° to its shortest bond (to Ag)", "isotope": "69Ga", "quadrupole_coupling_size_MHz": 12.5, "highest_NQR_line_MHz": 6.8}, "Ga3": {"Vzz_1e21_V_per_m2": 6.4, "asymmetry": 0.89, "Vzz_axis": "along a", "isotope": "69Ga", "quadrupole_coupling_size_MHz": 26.5, "highest_NQR_line_MHz": 14.9}}}, "structure": {"cell": {"a": 5.767, "b": 13.128, "c": 7.047, "beta": 113.17}, "sites": [["Sr", "2a", 0, 0, 0], ["Ag", "2d", 0, 0.5, 0.5], ["Ag", "4e", 0.25, 0.25, 0], ["Ga", "2c", 0, 0, 0.5], ["Ga", "8j", 0.1096, 0.3923, 0.2173], ["Ga", "8j", 0.1802, 0.1793, 0.3551]], "relaxed_in": "r²SCAN", "starting_structure": "a calculated one from the Alexandria database"}, "ground_state": {"method": "r²SCAN", "program": "dft", "energy_above_hull_meV_per_atom": 114, "magnetic_order": "none"}, "notes_on_the_results": {"notes": ["At Ga1, a coarser mesh of k-points changes the gradient by 8%.", "By Löwdin's projections, Ga1's p orbital along the axis of Vzz holds 0.70 electrons, and the two across it 0.66 each on average; Ga2's p orbital along the axis of Vzz holds 0.62 electrons, and the two across it 0.74 each on average; Ga3's p orbital along the axis of Vzz holds 0.54 electrons, and the two across it 0.72 each on average. These counts move charge from anions to cations, so they compare only between sites with like neighbours, and to about 0.03 electron. In our tests an imbalance of under 0.2 electron followed the gradient poorly.", "At Sr, Ag1 and Ag2, a coarser mesh of k-points may change the gradient by up to a quarter, or by 0.04 × 10²¹ V/m² where it is small.", "Where the asymmetry is near 1, Vzz's sign and axis say little."]}, "run_times": {"this_property": ["r²SCAN single point with electric field gradients, 2 runs (13 atoms): 28 s (420 k-points) and 50 s (864 k-points) on 16 vCPUs (Intel Xeon).", "r²SCAN single point (13 atoms, 420 k-points): 32 s on 16 vCPUs (Intel Xeon).", "Together these used 29 vCPU-minutes."]}}